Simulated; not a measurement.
{"title": "BH₃(g) → BH₂* + H*, at the two atoms of one dimer (bare Si and bare Si) on Si₀.₂₅Ge₀.₇₅(001)-2×1, strained to the lattice of Si (−3.0%)", "sort": "dissociative adsorption", "process": "epitaxy on Si₀.₂₅Ge₀.₇₅ from the vapour, or its doping, pretreatment or contamination", "equation": "BH₃(g) → BH₂* + H*", "surface": "Si₀.₂₅Ge₀.₇₅(001)-2×1, strained to the lattice of Si (−3.0%): rows of dimers, eight to a cell. It is clean. The site is the two atoms of one dimer (Si and Si), which are bare. In the equation, * marks a group on the surface.", "molecules": ["borane"], "series": [{"series": "dissociative adsorption, as the crystal changes (reaction: BH₃(g) → BH₂* + H*; face: (001)-2×1; cover of the other sites: none; strain: that of growth on Si; at the two atoms of one dimer (bare Si and bare Si))", "what_changes": "the crystal", "here": "Si₀.₂₅Ge₀.₇₅"}, {"series": "dissociative adsorption, as the strain changes (reaction: BH₃(g) → BH₂* + H*; crystal: Si₀.₂₅Ge₀.₇₅; face: (001)-2×1; cover of the other sites: none; at the two atoms of one dimer (bare Si and bare Si))", "what_changes": "the strain", "here": "that of growth on Si"}, {"series": "dissociative adsorption, as the reaction changes (crystal: Si₀.₂₅Ge₀.₇₅; face: (001)-2×1; cover of the other sites: none; strain: that of growth on Si; at the two atoms of one dimer (bare Si and bare Si))", "what_changes": "the reaction", "here": "BH₃(g) → BH₂* + H*"}], "method": {"slab": "The slab has 7 atomic layers, and was built, before its strain, at the weighted mean of the r²SCAN+rVV10 lattice constants of Si and Ge. Its atoms are in one fixed random arrangement, apart from the site's, and other arrangements would give other values. Its lowest two layers are held, as is the underside's ending of H. The top's reconstruction and cover were chosen, and weren't tested against others. For this record DFT relaxed all but the 64 held atoms of the slab's 144 (Ge₈₃Si₂₉H₃₂), in a periodic cell of 15.37 by 15.37 Å at 90° (2.36 nm²) that is 25 Å high.", "dft": "Plane-wave PAW DFT in our DFT code, with a cutoff of 510 eV (around which the plane waves fade out), the single k-point (0.25, 0.25), Gaussian smearing of 0.02 eV and a dipole correction. Each gas is one molecule in a box, at the same cutoff. Structures were converged on r²SCAN+rVV10's own forces, to 0.03 eV/Å unless a doubt says otherwise, by our optimiser, in which a learned potential only chooses the next point. Each energy is then a single point with a search for lower electronic states, magnetic ones included. The values in HSE06-D3(BJ), rev-vdW-DF2 and RPBE are such single points on r²SCAN+rVV10's structures, and not those methods' own minima or saddles. RPBE has no dispersion term, so can put a state that dispersion binds, as it does a large adsorbed molecule, far too high.", "search": "Paths were searched with the potential PET-MAD (PET-MAD-S 1.6, learned from r²SCAN without spin), with D3(BJ) added. From 2 choices of reacting atoms it relaxed 211 poses with the bonds half made, tried to climb from 23 of them to saddles, and drove the bonds from 20 other starts, and found 19 paths, repeats included. Some of those tries were on this slab with its other bare atoms of group IV capped by H, since the potential can let them catch the fragments. A saddle from there was only a first guess on the bare slab. 3 of the lowest paths were then tried in DFT. The record gives one that runs downhill from the gas if there is one, and otherwise the lowest, preferring those without side reactions. Each saddle has a negative curvature in DFT, and was followed down on both sides. A lower path, or another reaction altogether, may exist. Any barrier between the gas and the path's start wasn't searched for in DFT.", "zero_point_terms": "They are harmonic, from the vibrations of 10 atoms at and around the reacting bonds, with all the others held. Each is for r²SCAN+rVV10's own states, and needn't suit a method whose value is between others.", "warnings": "The optimiser's points go through the program's interface for dynamics, which can warn of a trajectory's energy whenever the search jumps to an unrelated structure. A real change of electronic state at a given structure shows against its single point, and is then listed as a doubt."}, "known_errors": ["This sort of step missed our check against measurements. Against 3 measured activation energies of hydrides' and HCl's sticking on Si(001) and Ge(001), with zero-point terms added and the lowest of our mechanisms for each, r²SCAN+rVV10 was off by 0.33 eV on average (98% of their mean size), and too low in each. On the same structures the error was 0.26 eV (77%) in HSE06-D3(BJ), 0.21 eV (62%) in rev-vdW-DF2, 0.19 eV (57%) in RPBE. An apparent activation energy of sticking is only a rough measure of the saddle's energy from the gas.", "In 94 random steps of this kind, a second search with two to four times the tries found a path more than 0.1 eV lower, or one with no barrier, in 6, where barriers averaged 1.0 eV. Six slower ones hadn't ended, and neither search can find a mechanism that wasn't among its routes.", "On our structures, mostly of non-metals, VASP's single points repeated 133 of r²SCAN+rVV10's barriers to 0.008 eV on average (1% of their mean size), and 159 reaction energies to 0.012 eV (1%). A finer k-mesh moved such values by under 0.01 eV on average (under 1%), and by 0.17 eV at most.", "Energies are electronic ones, extrapolated to no smearing, with no zero-point, thermal or entropy terms and no spin–orbit coupling. They hold for this slab and coverage, and the slab's size wasn't varied for this case."], "doubts": ["Some of these results are doubtful; see the notes after them."], "reacting_bonds": {"site_and_mechanism": "BH₂ goes to a surface Si atom and H to the other", "bonds_to_form": ["B145–Si12", "H146–Si11"], "bonds_to_break": ["B145–H146"]}, "outcome": "One saddle was found on the path.", "values": [{"quantity": "barrier", "definition": "The energy of the saddle less that of the path's start.", "eV": {"r²SCAN+rVV10": 0.08, "HSE06-D3(BJ)": 0.08, "rev-vdW-DF2": 0.08, "RPBE": 0.09}, "agreement": "The slab's 3 methods with dispersion span 0.00 eV.", "zero_point_term_to_add_eV": {"r²SCAN+rVV10": -0.05}}, {"quantity": "saddle's energy from the gas", "definition": "The energy of the saddle less that of the reactants apart. It's negative where the saddle lies below the gas's level.", "eV": {"r²SCAN+rVV10": -2.03, "HSE06-D3(BJ)": -1.98, "rev-vdW-DF2": -1.75, "RPBE": -1.44}, "agreement": "The slab's 3 methods with dispersion agree on the sign, and span 0.28 eV, or 14% of r²SCAN+rVV10's value. RPBE, without dispersion, has the same sign as r²SCAN+rVV10.", "zero_point_term_to_add_eV": {"r²SCAN+rVV10": 0.05}}, {"quantity": "reverse barrier", "definition": "The energy of the saddle less that of the path's end.", "eV": {"r²SCAN+rVV10": 0.04, "HSE06-D3(BJ)": 0.02, "rev-vdW-DF2": 0.04, "RPBE": 0.05}, "agreement": "The slab's 3 methods with dispersion span 0.02 eV.", "zero_point_term_to_add_eV": {"r²SCAN+rVV10": -0.01}}, {"quantity": "adsorption energy", "definition": "The energy of the path's start less that of the reactants apart. It's negative where the gas binds. In that state Si12–B145 formed already, though none of the step's bonds has parted. Only places near the reacting sites were searched.", "eV": {"r²SCAN+rVV10": -2.11, "HSE06-D3(BJ)": -2.06, "rev-vdW-DF2": -1.83, "RPBE": -1.53}, "agreement": "The slab's 3 methods with dispersion agree on the sign, and span 0.28 eV, or 13% of r²SCAN+rVV10's value. RPBE, without dispersion, has the same sign as r²SCAN+rVV10.", "zero_point_term_to_add_eV": {"r²SCAN+rVV10": 0.1}}, {"quantity": "reaction energy", "definition": "The energy of the path's end less that of the reactants apart. It's negative where the step releases energy. The product is the minimum in which this path ends, and may not be the lowest.", "eV": {"r²SCAN+rVV10": -2.07, "HSE06-D3(BJ)": -1.99, "rev-vdW-DF2": -1.79, "RPBE": -1.49}, "agreement": "The slab's 3 methods with dispersion agree on the sign, and span 0.28 eV, or 14% of r²SCAN+rVV10's value. RPBE, without dispersion, has the same sign as r²SCAN+rVV10.", "zero_point_term_to_add_eV": {"r²SCAN+rVV10": 0.07}}, {"quantity": "reaction energy to the lowest product found", "definition": "The same equation's energy, to the lowest product of a separate search over sites and conformers, which was built by rule and relaxed by DFT. No path to that product was calculated. This case's series take this value. Its route or site, before it relaxed: BH₂ goes to a surface Si atom and H to the other. In it Si11 is bonded to H146, Si12, Ge27 and Ge23; Si12 is bonded to B145, Si11, Ge28 and Ge24; B145 is bonded to H147, H148, Si12 and Ge24; H146 is bonded to Si11.", "eV": {"r²SCAN+rVV10": -2.32, "HSE06-D3(BJ)": -2.24, "rev-vdW-DF2": -2.08, "RPBE": -1.7}, "agreement": "The slab's 3 methods with dispersion agree on the sign, and span 0.24 eV, or 10% of r²SCAN+rVV10's value. RPBE, without dispersion, has the same sign as r²SCAN+rVV10."}], "notes": ["No rate is given, since the barrier or the vibrations that were calculated don't support one.", "HSE06-D3(BJ)'s values are less sure, since the program warned of the surface before the step, the path's start, the saddle and the path's end (dispersion reference change)."], "states": {"about": "All of these are r²SCAN+rVV10's, unless a key names another method. An atom's number is its place in the cell, and a bonded neighbour is any atom within about 1.3 times the sum of the covalent radii, which at a saddle can be a mere contact. Energies count from the surface before the step, with any arriving gas far away. An imaginary wavenumber is from DFT's curvature along a direction that the optimiser's model gave, so its size is a lower limit. Stiff vibrations are the harmonic ones above 1300 cm⁻¹, of the atoms around the reacting bonds alone. Bader's charges are left out where their basins were doubtful, and on a slab with covalent bonds between like atoms, where their signs can mislead. Löwdin's are on another scale, and are too positive by the electrons that their orbitals miss, as their mean shows. A slab's gap and edges are those of the whole thin slab at its k-points, surface states and underside included, so they aren't the material's own. Those points omit Γ, so they can overstate even the slab's gap, and serve only to compare states. Where a molecule has no bound empty level, its LUMO is a state of its box. The dipole is the whole cell's, and is positive where its positive end is on top.", "in_order": [{"state": "the surface before the step", "is": "a minimum", "bonded_neighbours_Å": {"Si11": "Si12 2.34, Ge23 2.35, Ge27 2.37", "Si12": "Si11 2.34, Ge24 2.41, Ge28 2.41"}, "loewdin_charges_e": {"Si11": 0.27, "Si12": -0.07, "mean of all atoms": 0.03}, "gap_eV": {"r²SCAN+rVV10": 0.79, "HSE06-D3(BJ)": 1.17}, "band_edges_from_the_vacuum_eV": {"r²SCAN+rVV10": {"highest_filled": -5.14, "lowest_empty": -4.35}, "HSE06-D3(BJ)": {"highest_filled": -5.27, "lowest_empty": -4.1}}, "dipole_e_Å": -0.18}, {"state": "the arriving gas", "is": "a molecule of BH₃", "lengths_Å": {"B145–H146": 1.19}, "stiff_vibrations_per_cm": [2560, 2691, 2692], "bonded_neighbours_Å": {"B145": "H147 1.19, H148 1.19, H146 1.19", "H146": "B145 1.19"}, "loewdin_charges_e": {"B145": 0.02, "H146": 0.06, "mean of all atoms": 0.05}, "homo_lumo_gap_eV": {"r²SCAN+rVV10": 6.27, "HSE06-D3(BJ)": 7.17}}, {"state": "the path's start", "is": "a minimum", "energy_eV": -2.11, "lengths_Å": {"B145–Si12": 2.03, "H146–Si11": 1.61, "B145–H146": 1.42}, "stiff_vibrations_per_cm": [1324, 1704, 2525, 2619], "bonded_neighbours_Å": {"Si11": "H146 1.61, B145 2.28, Si12 2.36, Ge23 2.37, Ge27 2.38", "Si12": "B145 2.03, Ge24 2.36, Ge28 2.36, Si11 2.36", "B145": "H147 1.20, H148 1.20, H146 1.42, Si12 2.03, Si11 2.28", "H146": "B145 1.42, Si11 1.61"}, "loewdin_charges_e": {"Si11": 0.33, "Si12": 0.2, "B145": -0.48, "H146": 0.09, "mean of all atoms": 0.03}, "gap_eV": {"r²SCAN+rVV10": 0.82, "HSE06-D3(BJ)": 1.2}, "dipole_e_Å": -0.23, "other_bonds_since_the_reactants": "Si11–B145 formed"}, {"state": "the saddle", "is": "a saddle", "energy_eV": -2.03, "lengths_Å": {"B145–Si12": 1.96, "H146–Si11": 1.53, "B145–H146": 1.92}, "angles_deg": {"H146–B145–Si12": 103, "B145–H146–Si11": 91}, "imaginary_wavenumber_per_cm": 293, "stiff_vibrations_per_cm": [2014, 2554, 2653], "bonded_neighbours_Å": {"Si11": "H146 1.53, Ge23 2.38, Ge27 2.38, Si12 2.42, B145 2.47", "Si12": "B145 1.96, Ge28 2.36, Ge24 2.36, Si11 2.42", "B145": "H147 1.19, H148 1.19, Si12 1.96, Si11 2.47", "H146": "Si11 1.53"}, "loewdin_charges_e": {"Si11": 0.25, "Si12": 0.24, "B145": -0.35, "H146": 0.02, "mean of all atoms": 0.03}, "gap_eV": {"r²SCAN+rVV10": 0.82, "HSE06-D3(BJ)": 1.2}, "dipole_e_Å": -0.21}, {"state": "the path's end", "is": "a minimum", "energy_eV": -2.07, "lengths_Å": {"B145–Si12": 1.94, "H146–Si11": 1.5, "B145–H146": 2.53}, "stiff_vibrations_per_cm": [2134, 2562, 2658], "bonded_neighbours_Å": {"Si11": "H146 1.50, Ge23 2.39, Ge27 2.39, Si12 2.46", "Si12": "B145 1.94, Ge28 2.36, Ge24 2.37, Si11 2.46", "B145": "H147 1.19, H148 1.19, Si12 1.94", "H146": "Si11 1.50"}, "loewdin_charges_e": {"Si11": 0.23, "Si12": 0.26, "B145": -0.29, "H146": -0.02, "mean of all atoms": 0.03}, "gap_eV": {"r²SCAN+rVV10": 0.82, "HSE06-D3(BJ)": 1.2}, "dipole_e_Å": -0.2}]}, "structures": {"about": "Positions in Å of the reacting groups and the atoms that hold them, with the vacuum along +z. The slab is periodic in its plane, so two bonded atoms may be printed a cell apart. The minima and saddles are r²SCAN+rVV10's.", "the path's start": "Si11 8.52 7.73 15.20; Si12 10.86 7.73 15.48; Ge23 7.80 5.65 14.32; Ge24 11.49 5.82 14.26; Ge27 7.83 9.78 14.21; Ge28 11.43 9.61 14.17; B145 9.71 7.77 17.15; H146 8.33 7.77 16.80; H147 9.72 8.81 17.73; H148 9.71 6.73 17.75", "the saddle": "Si11 8.43 7.73 15.32; Si12 10.84 7.73 15.46; Ge23 7.81 5.67 14.31; Ge24 11.49 5.81 14.25; Ge27 7.83 9.75 14.20; Ge28 11.43 9.61 14.16; B145 9.99 7.77 17.23; H146 8.12 7.78 16.82; H147 9.83 8.83 17.77; H148 9.83 6.74 17.82", "the path's end": "Si11 8.38 7.74 15.42; Si12 10.84 7.73 15.47; Ge23 7.82 5.70 14.31; Ge24 11.48 5.81 14.24; Ge27 7.84 9.72 14.20; Ge28 11.42 9.60 14.15; B145 10.31 7.76 17.33; H146 7.84 7.78 16.81; H147 10.10 8.81 17.86; H148 10.11 6.74 17.90"}, "notes_on_the_results": {"doubts": ["The program warned of the lowest product in HSE06-D3(BJ) (dispersion reference change).", "A bare Si–Ge dimer tilts the other way in one of the two states of the reaction energy to the lowest product found. "]}, "run_times": ["relaxations with the learned potential PET-MAD and D3(BJ) (144 atoms): 44 s on 8 vCPUs (AMD EPYC).", "r²SCAN+rVV10 relaxation in our DFT code, with the learned potential PET-MAD choosing the steps, 11 runs (144 to 148 atoms): 71 to 271 s each on 16 vCPUs (AMD EPYC).", "r²SCAN+rVV10 single point in our DFT code, with a search for lower electronic states, 14 runs (144 to 148 atoms): 167 to 488 s each on 16 vCPUs (AMD EPYC, AMD EPYC 9755, Intel Xeon).", "search for the step's paths with the learned potential PET-MAD and D3(BJ), 2 runs (148 to 162 atoms): 1,963 to 2,836 s each on 16 vCPUs (AMD EPYC).", "r²SCAN+rVV10 relaxation of a molecule in our DFT code, with the learned potential PET-MAD choosing the steps (4 atoms): 18 s on 8 vCPUs (AMD EPYC).", "r²SCAN+rVV10 single point of a molecule in our DFT code, with a search for lower electronic states (4 atoms): 20 s on 8 vCPUs (AMD EPYC).", "r²SCAN+rVV10 search for saddles and their ends in our DFT code, with the learned potential PET-MAD choosing the steps (148 atoms): 985 s on 16 vCPUs (AMD EPYC).", "search for the lowest product with the learned potential PET-MAD and D3(BJ) (148 atoms): 263 s on 16 vCPUs (Intel Xeon).", "rev-vdW-DF2 single point in our DFT code, with a search for lower electronic states, 2 runs (144 to 148 atoms): 156 to 161 s each on 16 vCPUs (AMD EPYC).", "RPBE single point in our DFT code, with a search for lower electronic states, 2 runs (144 to 148 atoms): 143 to 210 s each on 16 vCPUs (AMD EPYC).", "HSE06-D3(BJ) single point in our DFT code, with a search for lower electronic states (148 atoms): 39 s on one H100.", "rev-vdW-DF2 single point of a molecule in our DFT code, with a search for lower electronic states (4 atoms): 9 s on 8 vCPUs (AMD EPYC).", "RPBE single point of a molecule in our DFT code, with a search for lower electronic states (4 atoms): 6 s on 8 vCPUs (AMD EPYC).", "HSE06-D3(BJ) single point of a molecule in our DFT code, with a search for lower electronic states (4 atoms): 12 s on 8 vCPUs (AMD EPYC).", "HSE06-D3(BJ) single point in our DFT code, with a search for lower electronic states (144 atoms): 29 s on one H200.", "rev-vdW-DF2 single points on 3 structures in our DFT code, with a search for lower electronic states (148 atoms): 531 s on 16 vCPUs (AMD EPYC).", "RPBE single points on 3 structures in our DFT code, with a search for lower electronic states (148 atoms): 593 s on 16 vCPUs (AMD EPYC).", "HSE06-D3(BJ) single points on 3 structures in our DFT code, with a search for lower electronic states (148 atoms): 100 s on one H200.", "r²SCAN+rVV10 force constants by finite differences in our DFT code, 4 runs (144 to 148 atoms): 1,133 to 1,941 s each on 16 vCPUs (AMD EPYC).", "r²SCAN+rVV10 force constants by finite differences in our DFT code (4 atoms): 39 s on 8 vCPUs (AMD EPYC)."]}